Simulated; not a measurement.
{"formula": "GdHICl", "space_group": "P6_3mc", "property": "magnetic ground state among collinear orders", "method": {"name": "r²SCAN+rVV10", "program": "dft", "known_error": "On compounds whose moments are Gd's in our tests, it told rightly whether a magnet has a net moment or is an antiferromagnet in 74 of 88, and gave a net moment to 14 of the 68 antiferromagnets. Its competing phases and elements may have used any of our builds. Put on one zero, their energies agreed within 0.13 meV per atom in nine of ten, but about one magnetic run in fifty ended in another state."}, "notes": ["The moments are spins alone, and a site's is that within a sphere whose radius is about 0.4 of its atom's shortest bond.", "The values with spin–orbit coupling rest on a further run, with no atom moved and the spins started along c. All the others leave it out.", "The gap of a halide in r²SCAN+rVV10 is typically 25 to 35% too narrow, by our tests.", "With spin–orbit coupling a gap in r²SCAN+rVV10 is usually too narrow, so it needn't be nearer the real one than the gap without.", "The nearest spins form triangles, whose three spins can't all be opposed. So a non-collinear order, which this search leaves out, may be lower."], "caution": "Some of these results are doubtful; see the notes after them.", "values": {"magnetic_order": "antiferromagnetic", "kind_of_order_is_decided_in_this_method": true, "net_moment_μB_per_formula_unit": 0.0, "site_moments_μB": {"Gd": [6.87, -6.87]}, "with_spin_orbit": {"sizes_of_spin_moments_μB": {"Gd": 6.84}}, "without_it_on_the_same_k_points": {"sizes_of_spin_moments_μB": {"Gd": 6.87}}, "list_of_orders": [{"order": "the ground state's order (spins opposed in 2/3 of the Gd–Gd pairs at 3.91 Å, 1/3 at 6.77 Å and all at 7.08 Å)", "energy_meV_per_magnetic_atom": -3.1}, {"order": "spins opposed in 2/3 of the Gd–Gd pairs at 3.91 Å, 1/3 at 6.77 Å and none at 7.08 Å", "energy_meV_per_magnetic_atom": -3.0}, {"order": "spins opposed in 2/3 of the Gd–Gd pairs at 3.91 Å, 2/3 at 6.77 Å and none at 7.08 Å", "energy_meV_per_magnetic_atom": -3.0}, {"order": "spins opposed in 2/3 of the Gd–Gd pairs at 3.91 Å, 2/3 at 6.77 Å and half at 7.08 Å", "energy_meV_per_magnetic_atom": -3.0}, {"order": "parallel spins", "energy_meV_per_magnetic_atom": 0}]}, "structure": {"cell": {"a": 3.911, "c": 14.169}, "sites": [["Gd", "2a", 0, 0, 0], ["H", "2b", "1/3", "2/3", 0.0035], ["I", "2b", "1/3", "2/3", 0.6531], ["Cl", "2b", "1/3", "2/3", 0.3804]], "relaxed_in": "r²SCAN+rVV10", "starting_structure": "a calculated one from the Open Quantum Materials Database"}, "ground_state": {"method": "r²SCAN+rVV10", "program": "dft", "energy_above_hull_meV_per_atom": 12}, "notes_on_the_results": {"notes": ["By their coarse meshes of k-points, the list's energies can be several meV off.", "Spins are opposed in 2/3 of the Gd–Gd pairs at 3.91 Å.", "This is the lowest state found from eight collinear starts. The list's distances and energies, per Gd, are from rougher runs with fewer k-points, on the structure relaxed from parallel spins. With the full k-points, and relaxed only where that promised a gain, this state lies 3.0 meV per Gd below parallel spins. Relaxing this order promised next to no gain, so its structure is the one to which the parallel start relaxed. The list leaves out further states, from −3.0 up.", "The ground state's band edges weren't searched for again with spin–orbit coupling, so its gap with that may be too wide."]}}